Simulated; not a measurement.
{"formula": "AgSb2TeSe3", "space_group": "R-3m", "property": "band gap", "method": {"name": "HSE06, without phonons or spin–orbit coupling, but for the values that name the coupling", "program": "dft", "known_error": "In our tests HSE06 closed several narrow gaps, of up to 0.3 eV, and an optical one of 0.75 eV. A zero can also be false where the real crystal has a lower symmetry."}, "notes": ["The calculation keeps the crystal's symmetry, so it could miss a gap that needs orbitals or charges to order, or atoms to pair."], "structure": {"cell": {"a": 8.225, "c": 20.486}, "sites": [["Ag", "6c", 0, 0, 0.3946], ["Sb", "3a", 0, 0, 0], ["Sb", "9d", 0.5, 0, 0.5], ["Te", "6c", 0, 0, 0.2577], ["Se", "18h", 0.1578, 0.8422, 0.0876]], "relaxed_in": "r²SCAN+rVV10", "starting_structure": "a calculated one from the Alexandria database"}, "values": {"band_gap_eV": 0.0, "band_gap_with_spin_orbit_eV": 0.0}, "ground_state": {"method": "r²SCAN+rVV10", "program": "dft", "energy_above_hull_meV_per_atom": 78, "band_gap_eV": 0.0, "band_gap_with_spin_orbit_eV": 0.0, "magnetic_order": "none"}, "notes_on_the_results": {"notes": ["When HSE06 is made self-consistent with spin–orbit coupling, there is still no gap."]}, "run_times": {"this_property": ["HSE06 single point with band energies (14 atoms, 50 k-points, bands at 6 k-points): 67 s on 16 vCPUs (AMD EPYC).", "HSE06 single point (14 atoms, 50 k-points): 32 s on 16 vCPUs (AMD EPYC).", "r²SCAN+SOC single point with band energies (14 atoms, 4×4×4 k-mesh, with a search for the band edges over many further k-points): 19 s on 16 vCPUs (AMD EPYC).", "HSE06+SOC single point with band energies (14 atoms, 50 k-points, bands at 4 k-points): 13 min on 16 vCPUs (AMD EPYC).", "r²SCAN single point, 2 runs (14 atoms): 10 s (3×3×3 k-mesh) and 22 s (6×6×6 k-mesh) on 4 vCPUs (AMD EPYC).", "r²SCAN single point with band energies (14 atoms, 5×5×5 k-mesh, bands at 65 k-points): 15 s on 16 vCPUs (AMD EPYC).", "Together these used 4.1 vCPU-hours."]}}